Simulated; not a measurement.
{"formula": "Y(SeO3)F", "space_group": "P2_1/m", "property": "point defect", "of": {"defect": "O vacancy", "site": ["O", "2e", 0.0777, 0.25, 0.4796]}, "method": {"name": "HSE06 supercell at one k-point, with the atoms held where r²SCAN left them after a search in PBEsol, and corrected for its size", "program": "VASP 6.6.1, with our DFT code for the band gap and the permittivities, and pydefect 0.10.1 for the correction", "known_error": "Seven anion vacancies' levels were 0.5 eV from measured ones on average."}, "notes": ["Charges from +2 to −2 were calculated, in a supercell of 48 atoms whose images lie 9.6 Å apart. There, at one mean-value k-point, away from Γ, VASP relaxed twelve defect structures with PBEsol, and then, with r²SCAN, the best at each charge that the defect held. A relaxation stops, often at its first step in the second functional, once it is predicted to gain under 4 meV more in the first or 8 meV in the second, and that gain is counted. One that runs out of steps may have up to 50 meV left. The size correction (after Kumagai and Oba) uses a static permittivity of 4.9 to 10.1 by axis. Of two sites it is on the one that is lowest at a charge of +2, by 0.44 eV in PBEsol. Its other charges were started only there, and on another site its levels may differ.", "Only the nearest neighbours are listed, so longer bonds may be left out.", "The remaining notes are on the crystal's structure and ground state.", "A real form can lie above another if it is made at high pressure or temperature. DFT can also misrank two forms, as r²SCAN puts rutile above anatase, and hcp Co above bcc.", "The gap in r²SCAN is typically 20 to 30% too narrow, by our tests."], "caution": "Some of these results are doubtful; see the notes after them.", "values": {"host_band_gap_eV": 5.5, "stable_charges": null, "transition_levels": [{"charges": "+2/+1", "above_valence_band_eV": 1.4, "below_conduction_band_eV": 4.1}, {"charges": "+1/0", "above_valence_band_eV": 2.07, "below_conduction_band_eV": 3.43}, {"charges": "0/-2", "above_valence_band_eV": null, "below_conduction_band_eV": null}]}, "structure": {"cell": {"a": 4.387, "b": 7.013, "c": 6.562, "beta": 95.62}, "sites": [["Y", "2e", 0.0397, 0.25, 0.1326], ["Se", "2e", 0.8175, 0.25, 0.6486], ["O", "2e", 0.0777, 0.25, 0.4796], ["O", "4f", 0.0564, 0.574, 0.1806], ["F", "2e", 0.5392, 0.25, 0.1412]], "relaxed_in": "r²SCAN", "starting_structure": "a calculated one from the Materials Project"}, "ground_state": {"method": "r²SCAN", "program": "our DFT code", "energy_above_hull_meV_per_atom": 11, "magnetic_order": "none"}, "notes_on_the_results": {"notes": ["VASP then ran HSE06 on five of the defect's structures and on the perfect cell, with the atoms held. Those are the states that were stable in r²SCAN or might become so, and the hybrid hasn't tested any other charge. The valence-band top is the perfect cell's highest level, moved by r²SCAN's step from its k-point to the true top, and the gap of 5.5 eV is HSE06's by our DFT code.", "The study in r²SCAN has these doubts. At a charge of −2, but for the move of the conduction-band bottom to HSE06's, electrons are bound hardly more deeply than in the perfect crystal, if at all, and may lie on the host. So that charge isn't counted. Whether a charge more negative than 0 is stable isn't known, since that turns on an energy that this method can't give. The hybrid ran only on its structures, so a level beside a charge of −2 isn't settled here either.", "As the Fermi level rises through the gap, the defect's charge seems to go from +2 to +1, then 0, then −2. (+2/+1) lies 1.40 eV above the valence-band top and 4.10 eV below the conduction-band bottom. (+1/0) lies 2.07 eV above the valence-band top and 3.43 eV below the conduction-band bottom. (0/−2) isn't settled, and came out 4.45 eV above the valence-band top and 1.05 eV below the conduction-band bottom. It takes more than one electron at once (negative U), and there the charge −1 lies 0.32 eV higher.", "Counting from the valence-band top, the study from r²SCAN's energies, in the same gap, has (+2/+1) at 1.34 eV; (+1/0) at 2.07 eV; (0/−2) at 4.25 eV. Not all of that study's levels are settled.", "At a charge of +2, one O atom nearby moves 1.1 Å towards the site, and then has 2 Se at 1.83 to 1.90 Å. At a charge of +1, with one unpaired electron and 56% of the atoms' spin on one Se, its nearest Se (at first 1.67 Å away) moves about 0.15 Å outwards. At a charge of 0, its nearest Se (at first 1.67 Å away) moves about 0.15 Å inwards. At a charge of −2, one Se atom nearby moves 1.8 Å, into the empty site, and then has 1 O at 1.83 Å.", "At a charge of +2, HSE06 leaves a force of 1.2 eV/Å, net of any in the perfect cell, on an atom, so that state might gain up to some tenths of an eV by relaxing.", "HSE06 often makes so wide a gap too narrow, by a few tenths of an eV or, in the widest, by over 2 eV, so levels may lie further from one edge or both than is given, and one just inside the true gap may be missed.", "The remaining notes are on the crystal's structure and ground state.", "Another structure of this formula, one from the Materials Project in space group P2_1/c, lies 7 meV per atom below the crystal."]}, "run_times": {"this_property": ["Our DFT code, r²SCAN single point (12 atoms, 48 k-points): 6 s on 4 vCPUs (Intel Xeon 6975P-C).", "Our DFT code, HSE06 single point with band energies (12 atoms, 24 k-points, bands at 3 k-points): 42 s on 16 vCPUs (Intel Xeon).", "Our DFT code, r²SCAN single point with band energies (12 atoms, 84 k-points, bands at 4 k-points): 10 s on 4 vCPUs (Intel Xeon 6975P-C).", "Our DFT code, r²SCAN DFPT Γ-point phonons, permittivity and Born charges with their ground state (12 atoms, 48 k-points, further k-points of its own for the field's response): 40 s on 4 vCPUs (AMD EPYC 9R45).", "pydefect, finite-size charge corrections, 17 runs: 2 to 3 s each on 4 vCPUs, summing to 42 s.", "Its runs, timed or not, include those on the perfect crystal, and the semilocal search for the defect's structures."]}}